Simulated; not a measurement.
{"formula": "YO(NO3)", "space_group": "Pcca", "property": "electric field gradients and quadrupole couplings", "method": {"name": "r²SCAN+rVV10", "program": "dft", "known_error": "In our tests on 74 crystals, 83 quadrupole couplings of various elements lay typically 10% from the measured ones, and within 25% four times in five, though small ones can be far off."}, "notes": ["The gradients are for atoms at rest. Vzz is the tensor's principal value of largest size. A coupling is the size of eQVzz/h, for the isotope's tabulated quadrupole moment Q (Stone, IAEA, INDC(NDS)-0833, 2021). A site's number counts its element's sites in the structure's order.", "The remaining notes are on the crystal's structure and ground state.", "The gap in r²SCAN+rVV10 is typically 20 to 30% too narrow, by our tests."], "caution": "The crystal's structure or ground state is in some doubt; see the notes after the results.", "structure": {"cell": {"a": 5.449, "b": 9.185, "c": 5.45}, "sites": [["Y", "4c", 0, 0.1228, 0.25], ["N", "4c", 0, 0.6434, 0.25], ["O", "4c", 0, 0.5136, 0.25], ["O", "4d", 0.25, 0, 0.0105], ["O", "8f", 0.1404, 0.2823, 0.8926]], "relaxed_in": "r²SCAN+rVV10", "starting_structure": "a calculated one from the Materials Project"}, "values": {"sites": {"Y": {"Vzz_1e21_V_per_m2": 6.5, "asymmetry": 0.71}, "N": {"Vzz_1e21_V_per_m2": 1.11, "asymmetry": 0.32, "Vzz_axis": "at 90° to its shortest bond (to O)", "isotope": "14N", "quadrupole_coupling_size_MHz": 0.549, "highest_NQR_line_MHz": 0.456}, "O1": {"Vzz_1e21_V_per_m2": -23.5, "asymmetry": 0.51, "isotope": "17O", "quadrupole_coupling_size_MHz": 14.6, "highest_NQR_line_MHz": 4.17}, "O2": {"Vzz_1e21_V_per_m2": 1.54, "asymmetry": 0.62, "isotope": "17O", "quadrupole_coupling_size_MHz": 0.951, "highest_NQR_line_MHz": 0.268}, "O3": {"Vzz_1e21_V_per_m2": 23.0, "asymmetry": 0.72, "isotope": "17O", "quadrupole_coupling_size_MHz": 14.2, "highest_NQR_line_MHz": 3.93}}}, "ground_state": {"method": "r²SCAN+rVV10", "program": "dft", "energy_above_hull_meV_per_atom": 0, "magnetic_order": "none"}, "notes_on_the_results": {"notes": ["By Löwdin's projections, N's p orbital along the axis of Vzz holds 0.98 electrons, and the two across it 1.06 each on average. These counts move charge from anions to cations, so they compare only between sites with like neighbours, and to about 0.03 electron. In our tests an imbalance of under 0.2 electron followed the gradient poorly.", "The remaining notes are on the crystal's structure and ground state.", "Only estimates put some other structures of this formula higher, so one may still be lower. They rest partly on a stored DFT result in the DFT code's r²SCAN, shifted by a fit to the scale of the DFT code's r²SCAN+rVV10, and partly on a structure that a learned potential relaxed, and DFT didn't."]}, "run_times": {"this_property": ["r²SCAN+rVV10 single point with electric field gradients (24 atoms, 150 k-points): 9 s on 16 vCPUs (AMD EPYC).", "r²SCAN+rVV10 single point (24 atoms, 150 k-points): 12 s on 16 vCPUs (AMD EPYC).", "Together these used 5.6 vCPU-minutes."]}}